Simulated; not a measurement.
{"formula": "AlAsS3", "space_group": "C2/m", "property": "relaxed structure and formation energy", "method": {"name": "r²SCAN+rVV10", "program": "dft", "known_error": "On crystals of molecules or chains in our tests, it missed measured formation enthalpies by 0.07 eV per atom and volumes by 3% on average. Its competing phases and elements may have used any of our builds. Put on one zero, their energies agreed within 0.13 meV per atom in nine of ten, but about one magnetic run in fifty ended in another state."}, "notes": ["A learned potential took the relaxation's first steps, and DFT finished it. No distortion of lower symmetry was looked for, except any that an order of spins or orbitals brings, so the crystal may be unstable against one.", "The hull is built from a list of measured and predicted phases of these elements, in the same method. Most of those were relaxed by a learned potential and then loosely by DFT, which in a few left the potential's cell as it was.", "A label such as S1 counts that element's sites, in the structure's order.", "The formation energy is relative to fcc Al, grey As and orthorhombic S₈.", "The gap in r²SCAN+rVV10 is typically 20 to 30% too narrow, by our tests."], "caution": "Some of these results are doubtful; see the notes after them.", "values": {"formation_energy_eV_per_atom": -0.666, "energy_above_hull_meV_per_atom": 50, "cohesive_energy_eV_per_atom": 3.87, "band_gap_eV": 1.41, "gap_is_direct": false, "least_direct_gap_eV": 1.44, "density_g_per_cm3": 3.03, "volume_Å3_per_atom": 21.69, "magnetic_order": "none", "dimensions_of_bonding": 1, "is_polar": false, "nearest_neighbours_Å": {"As–S": 2.23, "Al–S": 2.33}, "neighbours": {"Al": "6 S at 2.33 to 2.66 Å [AlS₆ octahedron, uneven bonds, angles 83 to 95°]", "As": "3 S (1 at 2.23 and 2 at 2.33 Å) [AsS₃ trigonal pyramid]", "S1": "3 Al (2 at 2.33 and 1 at 2.34 Å)", "S2": "2 As at 2.33 Å (94° apart) and 1 Al at 2.66 Å", "S3": "1 As at 2.23 Å and 2 Al at 2.48 Å"}, "shortest_distances_of_other_pairs_Å": {"Al–Al": 3.14}, "lowest_mixture_of_other_formulas": [{"formula": "Al2S3", "space_group": "I4_1/amd", "share_of_atoms": 0.5, "formation_energy_eV_per_atom": -1.26, "structure_is_from": "the Materials Project"}, {"formula": "As2S3", "space_group": "P2_1/c", "share_of_atoms": 0.5, "formation_energy_eV_per_atom": -0.172, "structure_is_from": "the Materials Project"}], "energy_above_that_mixture_meV_per_atom": 50}, "structure": {"cell": {"a": 13.34, "b": 3.404, "c": 11.91, "beta": 126.68}, "sites": [["Al", "4i", 0.2398, 0, 0.3827], ["As", "4i", 0.2907, 0, 0.8881], ["S", "4i", 0.1245, 0, 0.4722], ["S", "4i", 0.3471, 0, 0.2534], ["S", "4i", 0.397, 0, 0.7976]], "relaxed_in": "r²SCAN+rVV10", "before_relaxation": {"source": "a calculated one from the Alexandria database", "space_group": "C2/m", "cell": {"a": 17.394, "b": 3.431, "c": 11.603, "beta": 125.93}, "sites": [["Al", "4i", 0.2225, 0, 0.3693], ["As", "4i", 0.3493, 0, 0.9446], ["S", "4i", 0.1657, 0, 0.5094], ["S", "4i", 0.2636, 0, 0.1738], ["S", "4i", 0.3947, 0, 0.798]]}}, "notes_on_the_results": {"notes": ["In a separate calculation of its elastic constants at 0 K, a strain lowered the structure's energy, so it came out mechanically unstable. These values are for it undistorted.", "The crystal's relaxation moved far from the starting structure.", "Through its 6 S, Al shares edges with 4 Al and 2 As. Through its 3 S, As shares edges with 2 Al, and corners with 2 As (As–S–As 94°).", "The strongest bonds, judged by their lengths, form chains, and the shortest contact between those is S–S at 3.44 Å.", "No moments survive from a start with parallel spins.", "The band gap is indirect, from a point near k = (0.09, 0.06, 0.31) to a point near k = (0.2, 0, 0.07). At their nearest, the two edges' k-points lie 0.17 Å⁻¹ apart. The least direct gap lies at a point near k = (0.22, 0, 0.13). Here k is in the reciprocal axes of the conventional cell."]}, "run_times": {"relaxation_and_ground_state": ["The learned potential PET-MAD, first guess at the structure, which DFT may not use (10 atoms): 13 s on 4 vCPUs (Intel Xeon).", "r²SCAN+rVV10 single point (10 atoms, 40 k-points, spin-polarised): 18 s on 4 vCPUs (Intel Xeon Platinum 8259CL).", "r²SCAN+rVV10 relaxation, 2 runs (10 atoms): 10 s (48 k-points, 5 steps) and 45 s (40 k-points, 18 steps) on 4 vCPUs.", "r²SCAN+rVV10 relaxation (10 atoms, 225 k-points, 2 steps): 3 s on one H100 GPU.", "r²SCAN+rVV10 single point with band energies, 3 runs (10 atoms, 48 k-points): from 6 s (bands at 90 k-points) to 14 s (bands at 15 k-points) on 4 vCPUs, summing to 26 s.", "r²SCAN+rVV10 single point with band energies (10 atoms, 48 k-points, bands at 41 k-points): 5 s on 16 vCPUs (Intel Xeon).", "Together these used 8.8 vCPU-minutes and 3 s of an H100."]}}